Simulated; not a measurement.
{"formula": "TlHgSbS3", "space_group": "P2_1/m", "property": "Mössbauer parameters", "of": {"nucleus": "121Sb"}, "method": {"name": "r²SCAN+rVV10", "program": "dft", "known_error": "In our tests its isomer shifts missed 16 measured ones by 0.5 mm/s on average, and its quadrupole couplings missed 83 measured ones of various elements, three of them Sb's, by 10% in the median."}, "notes": ["The parameters are for atoms at rest. Velocities are for the γ ray of 37.13 keV. The coupling is eQVzz, for the ground level's tabulated quadrupole moment Q of −543 mb (Stone, IAEA, INDC(NDS)-0833, 2021).", "The isomer shift is against InSb, from the density at the nucleus by a straight line that is fitted to the measured shifts of 16 sites. In our tests that line put InSb itself at +0.47 mm/s, and not at zero. How well it ranks similar crystals hasn't been tested.", "Spin–orbit coupling is left out, which can move the gradients at and beside Tl, Hg and Sb. In our tests it moved some heavy elements' by next to nothing, and Bi's in Bi₂Se₃ by over half.", "The remaining notes are on the crystal's structure and ground state.", "Without spin–orbit coupling, a narrow gap in r²SCAN+rVV10 of a compound of Sb, Te, Hg or Tl can be too wide as well as too narrow."], "caution": "The crystal's structure or ground state is in some doubt; see the notes after the results.", "values": {"sites": {"Sb": {"isomer_shift_mm_per_s": -6.22, "quadrupole_coupling_mm_per_s": 9.56, "Vzz_1e21_V_per_m2": -21.8, "asymmetry": 0.02, "Vzz_axis": "towards a neighbouring S"}}}, "structure": {"cell": {"a": 7.852, "b": 3.972, "c": 10.009, "beta": 88.87}, "sites": [["Tl", "2e", 0.0306, 0.25, 0.1715], ["Hg", "2e", 0.2118, 0.25, 0.5241], ["Sb", "2e", 0.5102, 0.25, 0.172], ["S", "2e", 0.2708, 0.25, 0.7644], ["S", "2e", 0.6732, 0.25, 0.9583], ["S", "2e", 0.8066, 0.25, 0.6251]], "relaxed_in": "r²SCAN+rVV10", "starting_structure": "a calculated one from the Alexandria database"}, "ground_state": {"method": "r²SCAN+rVV10", "program": "dft", "energy_above_hull_meV_per_atom": 66, "magnetic_order": "none"}, "notes_on_the_results": {"notes": ["By Löwdin's projections, Sb's valence shell holds 1.86 s and 2.36 p electrons, of which the p orbital along the axis of Vzz holds 0.88 electrons, and the two across it 0.74 each on average. These counts move charge from anions to cations, so they compare only between sites with like neighbours, and to about 0.03 electron. In our tests an imbalance of under 0.2 electron followed the gradient poorly. In a few test crystals an s electron was worth about −19 mm/s of shift, and a p electron +1.", "The remaining notes are on the crystal's structure and ground state.", "The crystal's relaxation moved far from the starting structure."]}, "run_times": {"this_property": ["r²SCAN+rVV10 single point with electric field gradients (12 atoms, 120 k-points): 9 s on 16 vCPUs (Intel Xeon).", "r²SCAN+rVV10 single point (12 atoms, 120 k-points): 6 s on 16 vCPUs (AMD EPYC).", "Together these used 4.0 vCPU-minutes."]}}